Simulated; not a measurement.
{"reaction": "[MoO₂(OH)₂(H₂O)] + C₄H₆O₅ ⇌ [MoO₂(C₄H₄O₅)(H₂O)₂] + H₂O", "what": "Exchange of hydroxide, oxide or water for C₄H₆O₅, to give Mo(VI) with 1 × L-malate, at a net charge of 0", "ligand": {"name": "L-malate", "as_a_neutral_molecule": "C₄H₆O₅", "SMILES_without_its_movable_protons,_and_with_its_donors_numbered": "[O-:1][C@@H](CC([O-:4])=[O:5])C([O-:2])=[O:3]"}, "about": "An equilibrium in water at 25 °C and infinite dilution, of the sort that decides what wet etches, cleans and polishes dissolve and keep in solution. A complex here has one central atom, and is given in its lowest form found, with whatever number of bound waters that has. Ions and ligands are crossed to fill series, so many of these species would really precipitate, polymerise or react further, or form too slowly to be seen, and none of that is considered.", "series": ["Exchange of hydroxide, oxide or water for C₄H₆O₅, to give M(VI) with 1 × L-malate, at a net charge of 0", "Exchange of hydroxide, oxide or water for L, with a charge of 0, to give Mo(VI) with 1 × L, at a net charge of 0", "Exchange of hydroxide, oxide or water for C₄H₆O₅, to give Mo(VI) with n × L-malate, at a net charge of 0", "Exchange of hydroxide, oxide or water for C₄H₆O₅, to give Mo(VI) with 1 × L-malate, at a net charge of q"], "method": {"solvent": "There are two models of the water, both inside a continuum. The fuller one gives each solute 12 explicit outer waters, beyond any that are bound to its centre. The other has no outer waters. The continuum has no hydrogen bonds, and hydrates small or highly charged ions too weakly, so without outer waters a reaction that neutralises charge is often too favourable by many powers of ten.", "structures": "The learned potential OrbMol-v2, with a cheap continuum and corrections from DFT, searched the number of bound waters, the donors, the protons' places, the shape and the conformation. The lowest forms were then relaxed in B3LYP-D4 by PySCF, in C-PCM water with SMD's radii, with def2-SVP on H to F, def2-TZVP on heavier atoms (less the main groups' f functions), and diffuse functions on N, chalcogens and halogens. They were ranked by their free energy in ωB97M-V, the main method, less 8 kJ/mol for each bound water, which is our estimate of its gain from outer waters. The lowest was given outer waters, as were any close second and any likely form with one or two more bound waters, which may last only among outer ones. The lowest of those was then taken, by that method and the potential's vibrations, or by DFT's own where those were in doubt. It's used in every method. The model with no outer waters uses the form from which that cluster was begun, which needn't be its own lowest. Except under its clusters, a species is described below as it is with no outer waters.", "outer_waters": "The learned potential searched about 250 arrangements of the outer waters on that form, and B3LYP-D4 relaxed the whole of the likeliest cluster in which the solute keeps its protons and ligands. Its vibrations are from one-sided differences of DFT's forces, less the potential's estimate of their anharmonic error. A solute X has the chemical potential of X(H₂O)₁₂, less that of (H₂O)₁₂ at a twelfth of the liquid's concentration. One minimum so stands for the liquid's many arrangements. Bound waters may come off as it relaxes, which leaves more than 12 outer ones, and those further ones are subtracted at water's own chemical potential. The solute's conformation isn't searched again among the waters, so it may keep an inner hydrogen bond that they would really open. A free ligand, or an ion with only water's ligands, usually has the mean of two or three independent searches. Any CCSD(T) value with outer waters is ωB97M-V's, plus what CCSD(T) changes in the reaction without them, in which each proton is for this counted as H₃O⁺ less H₂O. There is none if a species has another form among the waters.", "free_energies": "All methods share the terms for nuclear motion: a rigid rotor with B3LYP-D4's unscaled harmonic vibrations, from differences of its forces, with Grimme's free-rotor entropy for modes under about 100 cm⁻¹. Small imaginary wavenumbers, which waters' nearly free turns often give, count as real. The terms include the spin's multiplicity and the symmetry number, which for a complex and its clusters is that of its donors on the nearest ideal polyhedron, halved if it's chiral and its ligand isn't. A linear complex has the whole molecule's, if that is larger. Other forms, conformers and orbital degeneracy aren't counted. Solutes are at 1 mol/L, and water is the pure liquid.", "stand_ins": "So it searched again, with a closed-shell element standing in for the centre, for the outer waters of [MoO₂(OH)₂(H₂O)], and for the outer waters of [MoO₂(C₄H₄O₅)(H₂O)₂]. DFT relaxed both results with the real element, and the second was taken if it was clearly lower or a new form.", "energies": "Final energies are single points by PySCF, in the def2-TZVPD basis with density fitting, in SMD's continuum of water at 25 °C, with SMD18's radii for Br and I and at least 2 Å for each metal. Elements past Kr have def2's scalar-relativistic core potentials, and there is no other relativity, no spin–orbit coupling and no counterpoise correction. The second continuum is C-PCM, with 1.2 times the van der Waals radii (1.32 Å for H, and at least 2.4 Å for metals) and no surface tensions. The values in a vacuum are on the same structures. There most ions with two or more negative charges don't bind their last electrons, which only the basis holds in. CCSD(T) is a composite estimate of its basis limit in a vacuum, with ωB97M-V's solvation energy added: Hartree–Fock in quadruple zeta, MP2's correlation extrapolated from triple and quadruple zeta (both by PySCF), and Psi4's DLPNO-CCSD(T) less its local MP2 in triple zeta, with its normal cut-offs, but for a tight one on pairs and looser ones on triples. The bases are jun-cc-pV(n+d)Z for H, B to F and Al to Cl, cc-pwCVnZ for the d block, and aug-cc-pwCVnZ less its highest diffuse shell for the heavier p block, with core potentials from Cu on. The d block's outer cores and the heavier p block's d shells are correlated, and other cores are frozen. On 14 small reactions of ours, the local approximation was 0.014 eV (0.6% of their mean size) from canonical CCSD(T) on average, and at most 0.04 eV (3%), and bound every complex a little too weakly. ωB97M-V was repeated in def2-QZVPPD, as a check of the basis. Psi4 repeated ωB97M-V as a second code, with PCMSolver's IEF-PCM on the same spheres, in the median of five tilings. It began from PySCF's orbitals in a small basis, and took from PySCF SMD's surface tensions and any core potentials' integrals. The local approximation can err more for a metal's oxo ions than for other species. On seven such reactions it was within 0.04 eV of canonical CCSD(T) for four, and off by 1.0, 2.2 and 2.3 powers of ten for the rest, the last being for HMnO₄'s pKa with no outer waters, which it puts at −2.0 against the canonical −4.3 (about 50% off).", "water": "With outer waters, a water molecule's chemical potential is the step from (H₂O)₁₂ to (H₂O)₁₃, by the means of about 16 searches of each. Without them, it's that of one molecule in the continuum, at 55.34 mol/L.", "properties": "Charges, spins and Wiberg's bond orders are of ωB97M-V's orbitals in SMD, in intrinsic atomic orbitals that are built on the free atoms' Hartree–Fock orbitals. The frontier levels are that calculation's too, where the lowest empty one is often a diffuse state, and the dipole is about the centre of mass.", "tests": "Of 464 species that were searched again with twice the starts, 13 came out over 14 kJ/mol lower with outer waters, which is 2.5 powers of ten in a constant, and 13 as much higher. The largest fall was 25 kJ/mol. Of 925 searches of outer waters on ions that had several, 1 ended over 25 kJ/mol above their middle one, or the lower of two. Such a stray is left out, but wouldn't be noticed in a complex with a ligand, which nearly always has only one. In 189 reactions with no outer waters, ωB97M-V/def2-QZVPPD was 2.9 kJ/mol from the main method on average (4.2% of their free energies' mean size). In 189 reactions with no outer waters, ωB97M-V by Psi4 was 0.9 kJ/mol from the main method on average (1.3% of their free energies' mean size).", "runs": "The runs below include those on rival forms, whose warnings needn't apply to the forms that are used."}, "results": [{"model": "with 12 outer waters", "equation": "[MoO₂(OH)₂(H₂O)] + C₄H₆O₅ ⇌ [MoO₂(C₄H₄O₅)(H₂O)₂] + H₂O", "known_error": "We found too few measured constants of this sort to check it. As a rough guide, this is the check of our binding constants. Against 553 binding constants that were measured, or follow from measured constants, ωB97M-V's values with 12 outer waters were 2.5 powers of ten off on average (50% of their mean size), with a mean error of +1.8.", "scatter": "Independent searches of one solute's outer waters scatter by about 6 kJ/mol, which here is a standard deviation of about 1.4 in the value.", "log₁₀ K of exchange": {"ωB97M-V": 4.5, "PBE0-D3(BJ)": 4.1, "r²SCAN-D4": 4.2, "CCSD(T)": 6.0}, "agreement": "The 4 methods agree in sign, and span 1.9, or 42% of ωB97M-V's value. They share the structures and the model of the water, whose errors aren't in that spread."}, {"model": "with no outer waters", "equation": "[MoO₂(OH)₂(H₂O)] + C₄H₆O₅ ⇌ [MoO₂(C₄H₄O₅)(H₂O)₂] + H₂O", "known_error": "We found too few measured constants of this sort to check it. As a rough guide, this is the check of our binding constants. Against 553 binding constants that were measured, or follow from measured constants, ωB97M-V's values with no outer waters were 9.3 powers of ten off on average (185% of their mean size), with a mean error of +9.3.", "log₁₀ K of exchange": {"ωB97M-V": 1.4, "PBE0-D3(BJ)": 1.4, "r²SCAN-D4": 2.2, "LC-ωPBE-D3(BJ)": 1.9, "CCSD(T)": 2.9}, "agreement": "The 5 methods agree in sign, and span 1.5, or 107% of ωB97M-V's value. They share the structures and the model of the water, whose errors aren't in that spread.", "in_another_continuum": {"ωB97M-V in C-PCM": 1.3}, "repeats": {"ωB97M-V": 1.39, "ωB97M-V/def2-QZVPPD": 1.38, "ωB97M-V by Psi4": 1.4}}], "free_energy's_parts_kJ_per_mol": {"ωB97M-V energy in a vacuum": -48.7, "ωB97M-V SMD solvation": 7.8, "B3LYP-D4 nuclear motion, with spin and symmetry": 33.0, "total with no outer waters": -7.9, "ωB97M-V change to the model with outer waters": -17.8, "total with 12 outer waters": -25.7}, "species": [{"species": "[MoO₂(OH)₂(H₂O)]", "spin": "singlet", "coordination_number": 5, "shape": "distorted trigonal bipyramidal", "opposite_each_other": ["H₂O and O"], "bonds_to_the_centre": [{"donor": "O", "B3LYP-D4_lengths_Å": [1.7, 1.703], "ωB97M-V_bond_orders": [1.75, 1.68]}, {"donor": "OH", "B3LYP-D4_lengths_Å": [1.896, 1.897], "ωB97M-V_bond_orders": [0.8, 0.8]}, {"donor": "H₂O", "B3LYP-D4_lengths_Å": [2.483], "ωB97M-V_bond_orders": [0.14]}], "ωB97M-V_charges_e": {"Mo": 1.93, "O, on average": -0.63, "OH, on average": -0.39, "H₂O": 0.1}, "most_positive_proton": {"on": "O", "ωB97M-V_charge_e": 0.43, "B3LYP-D4_bond_length_Å": 0.971}, "ωB97M-V_levels_eV": {"highest filled": -11.196, "lowest empty": 0.038}, "ωB97M-V_dipole_D": 10.47, "ωB97M-V_SMD_solvation_energy_kJ_per_mol": -120.3, "CCSD_T1_diagnostic": 0.0241, "B3LYP-D4_zero_point_energy_kJ_per_mol": 149.5, "symmetry_number": 1, "searched": {"relaxations by the learned potential": 264, "constitutions ranked by DFT": 19, "forms that DFT began to relax": 7}, "other_forms": [{"form": "[MoO₂(OH)₂]", "spin": "singlet", "shape": "tetrahedral", "donors": {"O": 2, "OH": 2}, "free_energy_above_it_with_no_outer_waters_kJ_per_mol": {"ωB97M-V": -6.1, "PBE0-D3(BJ)": -9.2, "r²SCAN-D4": -2.3, "LC-ωPBE-D3(BJ)": -9.4}}, {"form": "[MoO₂(OH)₂(H₂O)₂]", "spin": "singlet", "shape": "octahedral", "donors": {"O": 2, "OH": 2, "H₂O": 2}, "free_energy_above_it_with_no_outer_waters_kJ_per_mol": {"ωB97M-V": 10.7, "PBE0-D3(BJ)": 14.3, "r²SCAN-D4": 7.0, "LC-ωPBE-D3(BJ)": 12.9}}], "forms_compared_with_outer_waters": {"about": "Each is from its own search, and as DFT left it. Their free energies are by ωB97M-V and the learned potential's vibrations, and are unsure by about 10 kJ/mol. ", "forms": [{"form": "[MoO₂(OH)₂(H₂O)]", "spin": "singlet", "shape": "trigonal bipyramidal", "donors": {"O": 2, "OH": 2, "H₂O": 1}, "free_energy_kJ_per_mol": 0}, {"form": "[MoO₂(OH)₂(H₂O)₂]", "spin": "singlet", "shape": "octahedral", "donors": {"O": 2, "OH": 2, "H₂O": 2}, "free_energy_kJ_per_mol": 9}]}, "its_clusters_with_outer_waters": [{"hydrogen_bonds_given_to_the_outer_waters": 4, "hydrogen_bonds_taken_from_them": 5, "ωB97M-V_charge_on_them_e": 0.09, "B3LYP-D4_bonds_to_the_centre_Å": {"O": [1.704, 1.709], "OH": [1.871, 1.904], "H₂O": [2.471]}, "ωB97M-V_chemical_potential_less_that_with_no_outer_waters_kJ_per_mol": 11.8}, {"hydrogen_bonds_given_to_the_outer_waters": 4, "hydrogen_bonds_taken_from_them": 5, "ωB97M-V_charge_on_them_e": 0.13, "B3LYP-D4_bonds_to_the_centre_Å": {"O": [1.706, 1.715], "OH": [1.875, 1.879], "H₂O": [2.465]}, "ωB97M-V_chemical_potential_less_that_with_no_outer_waters_kJ_per_mol": 10.9}]}, {"species": "C₄H₆O₅", "spin": "singlet", "the_ligands'_movable_protons_are_on": {"alcohol O": 1, "carboxyl O (like atom 4)": 1, "carboxyl O (like atom 2)": 1}, "most_positive_proton": {"on": "O", "ωB97M-V_charge_e": 0.433, "B3LYP-D4_bond_length_Å": 0.977}, "ωB97M-V_most_negative_donor's_charge_e": -0.63, "ωB97M-V_levels_eV": {"highest filled": -10.602, "lowest empty": 0.84}, "ωB97M-V_dipole_D": 5.03, "ωB97M-V_SMD_solvation_energy_kJ_per_mol": -75.2, "CCSD_T1_diagnostic": 0.0148, "B3LYP-D4_zero_point_energy_kJ_per_mol": 286.2, "symmetry_number": 1, "searched": {"relaxations by the learned potential": 220, "constitutions ranked by DFT": 2, "forms that DFT began to relax": 5}, "its_clusters_with_outer_waters": [{"hydrogen_bonds_given_to_the_outer_waters": 3, "hydrogen_bonds_taken_from_them": 4, "ωB97M-V_charge_on_them_e": 0.13, "ωB97M-V_chemical_potential_less_that_with_no_outer_waters_kJ_per_mol": -12.7}, {"hydrogen_bonds_given_to_the_outer_waters": 2, "hydrogen_bonds_taken_from_them": 4, "ωB97M-V_charge_on_them_e": 0.09, "ωB97M-V_chemical_potential_less_that_with_no_outer_waters_kJ_per_mol": -6.0}, {"hydrogen_bonds_given_to_the_outer_waters": 3, "hydrogen_bonds_taken_from_them": 6, "ωB97M-V_charge_on_them_e": 0.03, "ωB97M-V_chemical_potential_less_that_with_no_outer_waters_kJ_per_mol": -4.9}]}, {"species": "[MoO₂(C₄H₄O₅)(H₂O)₂]", "spin": "singlet", "coordination_number": 6, "shape": "distorted octahedral", "opposite_each_other": ["H₂O and O", "H₂O and alcohol O of C₄H₄O₅", "O and carboxyl O (like atom 2) of C₄H₄O₅"], "bonds_to_the_centre": [{"donor": "alcohol O of C₄H₄O₅", "B3LYP-D4_lengths_Å": [1.896], "ωB97M-V_bond_orders": [0.82]}, {"donor": "carboxyl O (like atom 2) of C₄H₄O₅", "B3LYP-D4_lengths_Å": [2.152], "ωB97M-V_bond_orders": [0.34]}, {"donor": "O", "B3LYP-D4_lengths_Å": [1.702, 1.708], "ωB97M-V_bond_orders": [1.75, 1.75]}, {"donor": "H₂O", "B3LYP-D4_lengths_Å": [2.157, 2.33], "ωB97M-V_bond_orders": [0.33, 0.19]}], "ωB97M-V_charges_e": {"Mo": 1.87, "C₄H₄O₅": -1.0, "O, on average": -0.59, "H₂O, on average": 0.16}, "the_ligands'_movable_protons_are_on": {"carboxyl O (like atom 4)": 1}, "most_positive_proton": {"on": "O", "ωB97M-V_charge_e": 0.458, "B3LYP-D4_bond_length_Å": 0.974}, "ωB97M-V_levels_eV": {"highest filled": -10.13, "lowest empty": -0.369}, "ωB97M-V_dipole_D": 6.93, "ωB97M-V_SMD_solvation_energy_kJ_per_mol": -157.0, "CCSD_T1_diagnostic": 0.0209, "B3LYP-D4_zero_point_energy_kJ_per_mol": 381.9, "symmetry_number": 1, "searched": {"relaxations by the learned potential": 264, "constitutions ranked by DFT": 32, "forms that DFT began to relax": 9}, "other_forms": [{"form": "[MoO₂(C₄H₅O₅)(OH)(H₂O)]", "spin": "singlet", "shape": "octahedral", "donors": {"alcohol OH of C₄H₅O₅": 1, "carboxyl O (like atom 2) of C₄H₅O₅": 1, "O": 2, "OH": 1, "H₂O": 1}, "the_ligands'_movable_protons_are_on": {"alcohol O, bound to the centre": 1, "carboxyl O (like atom 4)": 1}, "free_energy_above_it_with_no_outer_waters_kJ_per_mol": {"ωB97M-V": -5.3, "PBE0-D3(BJ)": -3.7, "r²SCAN-D4": -1.4, "LC-ωPBE-D3(BJ)": -6.0}}, {"form": "[MoO₂(C₄H₅O₅)(OH)]", "spin": "singlet", "shape": "octahedral", "donors": {"alcohol OH of C₄H₅O₅": 1, "carboxyl O (like atom 4) of C₄H₅O₅": 1, "carboxyl O (like atom 2) of C₄H₅O₅": 1, "O": 2, "OH": 1}, "the_ligands'_movable_protons_are_on": {"alcohol O, bound to the centre": 1, "carboxyl O (like atom 4)": 1}, "free_energy_above_it_with_no_outer_waters_kJ_per_mol": {"ωB97M-V": -6.9, "PBE0-D3(BJ)": -5.6, "r²SCAN-D4": -1.0, "LC-ωPBE-D3(BJ)": -11.0}}], "B3LYP-D4_harmonic_wavenumbers_cm⁻¹": "30 60 94 104 124 127 169 180 194 210 228 236 256 265 273 312 326 360 396 403 415 477 521 528 554 593 609 625 650 694 714 825 849 852 908 916 953 973 1049 1103 1176 1224 1294 1301 1321 1353 1371 1428 1567 1619 1686 1731 3041 3072 3122 3422 3689 3701 3776 3792", "B3LYP-D4_atoms_Å": "Mo 0.000 0.000 0.000; O -0.384 -1.150 -1.458; C 0.229 -2.412 -1.636; C 0.507 -2.690 -3.105; C 1.531 -1.793 -3.750; O 2.246 -0.989 -3.170; O 1.613 -1.987 -5.062; C 1.471 -2.484 -0.727; O 1.547 -1.493 0.102; O 2.260 -3.424 -0.784; H -0.458 -3.196 -1.270; H 0.866 -3.726 -3.218; H -0.428 -2.627 -3.682; O -0.820 1.396 -0.542; O 1.298 0.975 1.419; O -0.920 -0.599 1.301; O 1.794 0.852 -1.218; H 2.303 -1.410 -5.443; H 1.439 0.518 2.268; H 2.177 1.210 1.067; H 2.025 0.198 -1.921; H 1.582 1.679 -1.680", "forms_compared_with_outer_waters": {"about": "Each is from its own search, and as DFT left it. Their free energies are by ωB97M-V and the learned potential's vibrations, and are unsure by about 10 kJ/mol. ", "forms": [{"form": "[MoO₂(C₄H₄O₅)(H₂O)₂]", "spin": "singlet", "shape": "octahedral", "donors": {"alcohol O of C₄H₄O₅": 1, "carboxyl O (like atom 2) of C₄H₄O₅": 1, "O": 2, "H₂O": 2}, "the_ligands'_movable_protons_are_on": {"carboxyl O (like atom 4)": 1}, "free_energy_kJ_per_mol": 0}, {"form": "[MoO₂(C₄H₅O₅)(OH)(H₂O)]", "spin": "singlet", "shape": "octahedral", "donors": {"alcohol OH of C₄H₅O₅": 1, "carboxyl O (like atom 2) of C₄H₅O₅": 1, "O": 2, "OH": 1, "H₂O": 1}, "the_ligands'_movable_protons_are_on": {"alcohol O, bound to the centre": 1, "carboxyl O (like atom 4)": 1}, "free_energy_kJ_per_mol": 8}]}, "its_clusters_with_outer_waters": [{"hydrogen_bonds_given_to_the_outer_waters": 4, "hydrogen_bonds_taken_from_them": 7, "ωB97M-V_charge_on_them_e": 0.14, "B3LYP-D4_bonds_to_the_centre_Å": {"alcohol O of C₄H₄O₅": [1.907], "carboxyl O (like atom 2) of C₄H₄O₅": [2.227], "O": [1.703, 1.704], "H₂O": [2.085, 2.335]}, "ωB97M-V_chemical_potential_less_that_with_no_outer_waters_kJ_per_mol": -23.4}], "the_first_cluster's_B3LYP-D4_atoms_Å": "Mo 0.000 0.000 0.000; O 0.260 -0.607 -1.789; C 1.164 -1.630 -2.149; C 1.747 -1.414 -3.539; C 2.744 -0.291 -3.666; O 2.921 0.563 -2.787; O 3.420 -0.307 -4.779; C 2.213 -1.769 -1.034; O 1.894 -1.171 0.052; O 3.242 -2.442 -1.198; H 0.619 -2.593 -2.162; H 2.230 -2.339 -3.887; H 0.926 -1.216 -4.248; O -1.155 1.221 -0.283; O 0.684 0.738 1.825; O -0.856 -1.290 0.711; O 1.630 1.543 -0.643; H 4.128 0.460 -4.849; H 0.590 1.756 1.965; H 1.622 0.465 2.093; H 2.035 1.201 -1.476; H 2.405 1.710 -0.046; O 5.341 0.711 -1.235; H 5.421 -0.137 -0.727; H 4.549 0.596 -1.796; O 0.569 4.084 -0.424; H 0.961 3.217 -0.678; H 1.261 4.738 -0.605; O 5.213 -2.613 -3.228; H 4.459 -2.535 -2.608; H 4.964 -2.062 -3.985; O 5.175 1.514 -5.016; H 4.796 2.271 -4.512; H 5.946 1.219 -4.464; O 0.367 3.249 2.155; H 0.457 3.667 1.257; H 1.072 3.637 2.696; O 3.122 -0.104 2.255; H 3.582 0.669 1.850; H 2.967 -0.713 1.501; O 3.783 3.215 -3.301; H 4.332 3.508 -2.558; H 3.435 2.343 -3.025; O 5.441 -1.602 0.217; H 4.624 -1.993 -0.174; H 5.195 -1.373 1.127; O 7.135 0.657 -3.318; H 6.579 0.690 -2.500; H 7.839 1.307 -3.175; O 2.530 -1.065 4.790; H 2.857 -0.698 3.938; H 2.899 -0.484 5.472; O 3.944 1.984 0.726; H 4.235 2.879 0.956; H 4.567 1.649 0.031; O -0.207 -0.605 4.277; H 0.725 -0.786 4.535; H -0.115 -0.149 3.421"}], "run_times": ["a search by a learned potential (OrbMol-v2, with a cheap continuum), with single points by B3LYP-D4 in C-PCM water in PySCF, 2 runs (3 to 13 atoms): 18 to 114 s each on 8 vCPUs (AMD EPYC).", "relaxation of the likeliest forms by B3LYP-D4 in C-PCM water, in PySCF, 4 runs (13 to 25 atoms): 57 to 2,395 s each on 8 vCPUs (AMD EPYC, Intel Xeon).", "a search by a learned potential (OrbMol-v2, with a cheap continuum), with single points and forces by B3LYP-D4 in C-PCM water in PySCF (16 atoms): 176 s on 8 vCPUs (AMD EPYC).", "relaxation of the likeliest forms by B3LYP-D4 in C-PCM water, in PySCF (3 atoms): 17 s on 4 vCPUs (AMD EPYC).", "vibrations by B3LYP-D4 in C-PCM water, in PySCF, 3 runs (3 to 10 atoms): 5 to 217 s each on 4 vCPUs (AMD EPYC).", "def2-TZVPD single points in PySCF, in four functionals in SMD water, and in ωB97M-V also in C-PCM and a vacuum, 14 runs (3 to 22 atoms): 11 to 1,124 s each on 4 vCPUs (AMD EPYC, Intel Xeon).", "vibrations by B3LYP-D4 in C-PCM water, in PySCF, 5 runs (13 to 22 atoms): 137 to 836 s each on 16 vCPUs (AMD EPYC).", "a search for forms with more bound waters by a learned potential (OrbMol-v2, with a cheap continuum), with single points by B3LYP-D4 in C-PCM water in PySCF, 2 runs (16 to 25 atoms): 39 to 94 s each on 8 vCPUs (AMD EPYC, Intel Xeon).", "a search of outer waters by a learned potential (OrbMol-v2, with a cheap continuum), 9 runs (46 to 58 atoms): 556 to 1,669 s each on 32 vCPUs (AMD EPYC, Intel Xeon).", "relaxation with outer waters by B3LYP-D4 in C-PCM water, in PySCF, 11 runs (46 to 51 atoms): 525 to 1,346 s each on 16 vCPUs (AMD EPYC, Intel Xeon).", "a search of outer waters by a learned potential (OrbMol-v2, with a cheap continuum), with a closed-shell stand-in for the centre, 6 runs (46 to 58 atoms): 725 to 2,072 s each on 32 vCPUs (AMD EPYC, Intel Xeon).", "def2-TZVPD single points in PySCF, in three functionals in SMD water, 7 runs (46 to 51 atoms): 850 to 1,210 s each on 16 vCPUs (AMD EPYC, Intel Xeon).", "vibrations with outer waters by B3LYP-D4 in C-PCM water, in PySCF, 13 runs (46 to 58 atoms): 984 to 3,468 s each on 32 vCPUs (AMD EPYC, Intel Xeon).", "a search by a learned potential (OrbMol-v2, with a cheap continuum), with single points by B3LYP-D4 in C-PCM water in PySCF (15 atoms): 135 s on 16 vCPUs (AMD EPYC).", "a search by a learned potential (OrbMol-v2, with a cheap continuum), with single points and forces by B3LYP-D4 in C-PCM water in PySCF (28 atoms): 649 s on 16 vCPUs (Intel Xeon).", "relaxation with outer waters by B3LYP-D4 in C-PCM water, in PySCF, 4 runs (58 atoms): 1,047 to 1,823 s each on 32 vCPUs (AMD EPYC, Intel Xeon).", "def2-TZVPD single points in PySCF, in three functionals in SMD water, 2 runs (58 atoms): 1,248 to 1,325 s each on 32 vCPUs (Intel Xeon).", "ωB97M-V/def2-QZVPPD single point in SMD water, in PySCF, 3 runs (3 to 15 atoms): 8 to 197 s each on 4 vCPUs (AMD EPYC).", "ωB97M-V/def2-QZVPPD single point in SMD water, in PySCF (22 atoms): 336 s on 16 vCPUs (AMD EPYC)."]}